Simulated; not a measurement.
{"formula": "Cd4Te3Se", "space_group": "Pmm2", "property": "point defect", "of": {"defect": "F on Te's site", "site": ["Te", "1c", 0.5, 0, 0.2603]}, "method": {"name": "r²SCAN+rVV10 supercell at one k-point, searched from several starting structures in PBEsol, corrected for its size, and set against HSE06's band edges", "program": "VASP 6.6.1, with our DFT code for the band edges and the permittivity, and pydefect 0.10.1 for the correction", "known_error": "Twenty donors' levels were 0.15 eV from measured ones on average, but the seven deeper than 0.1 eV were 0.4 off and the worst 1.4; formation energies were 0.5 eV off for Schottky and Frenkel pairs, nearly all in halides, and a like calculation of neutral oxygen vacancies was 0.8 eV off."}, "notes": ["Charges from +1 to −1 were calculated, in a supercell of 48 atoms whose images lie 11.1 Å apart. There, at one mean-value k-point, away from Γ, VASP relaxed 14 defect structures with PBEsol, and then, with r²SCAN+rVV10, the best at each charge that the defect held. A relaxation stops, often at its first step in the second functional, once it is predicted to gain under 4 meV more in the first or 8 meV in the second, and that gain is counted. One that runs out of steps may have up to 50 meV left. The size correction (after Kumagai and Oba) uses a static permittivity of 10.4 to 10.5 by axis. Of two sites it is on the one that is lowest at a charge of +1, by 0.29 eV in PBEsol. Its other charges were started only there, and on another site its levels may differ.", "F₂ is taken as no richer than at 1000 K and 1 bar, and all else is at 0 K.", "Only the nearest neighbours are listed, so longer bonds may be left out.", "The remaining notes are on the crystal's structure and ground state.", "Without spin–orbit coupling, a narrow gap in r²SCAN+rVV10 of a compound of Sb, Te, Hg or Tl can be too wide as well as too narrow.", "With spin–orbit coupling a gap in r²SCAN+rVV10 is usually too narrow, so it needn't be nearer the real one than the gap without."], "values": {"host_band_gap_eV": 1.39, "stable_charges": [1, -1], "transition_levels": [{"charges": "+1/-1", "above_valence_band_eV": 1.14, "below_conduction_band_eV": 0.26}], "formation_energy_with_fermi_level_at_valence_band_top_eV": {"+1": 0.39, "-1": 2.66}, "formation_energy_with_fermi_level_in_mid_gap_eV": 1.09, "growth_for_these_energies": {"favours_the_defect": "most", "chemical_potentials_from_elements_at_0_K_eV": {"F": -3.79, "Te": -1.03}, "in_equilibrium_with": ["the phases into which the crystal would decompose, in its place", "elemental Cd", "solid CdTe from the Materials Project", "solid CdF₂ from the Materials Project"]}}, "structure": {"cell": {"a": 4.538, "b": 9.084, "c": 6.394}, "sites": [["Cd", "1a", 0, 0, 0], ["Cd", "1b", 0, 0.5, 0.0353], ["Cd", "2h", 0.5, 0.2618, 0.5], ["Te", "1c", 0.5, 0, 0.2603], ["Te", "2g", 0, 0.2581, 0.7595], ["Se", "1d", 0.5, 0.5, 0.2581]], "relaxed_in": "r²SCAN+rVV10", "starting_structure": "a calculated one from the Materials Project"}, "ground_state": {"method": "r²SCAN+rVV10", "program": "our DFT code", "energy_above_hull_meV_per_atom": 8, "magnetic_order": "none"}, "notes_on_the_results": {"notes": ["Aligned by the mean electrostatic potential, HSE06's valence-band top lies 0.22 eV below r²SCAN+rVV10's, and its conduction-band bottom 0.20 eV above r²SCAN+rVV10's, whose gap is 0.97 eV with the supercell's settings. These values leave out spin–orbit coupling, which narrows the ground state's gap by 0.21 eV. Unless it is said below, a deep level stays put while those edges move, so its depth changes by that edge's shift.", "The level (+1/−1) takes more than one electron at once (negative U), and there the charge 0 lies 0.24 eV higher by a hydrogen-like estimate.", "At a charge of +1, it has 3 Cd at 2.38 to 2.42 Å, where Te had 4 Cd at 2.82 Å (of which 1 Cd is now 4.25 Å away), and lies 0.7 Å off the site. At a charge of −1, it has 3 Cd at 2.24 to 2.60 Å, where Te had 4 Cd at 2.82 Å (of which 1 Cd is now 3.44 Å away), and lies 1.3 Å off the site, and one Cd atom has moved 1.1 Å towards the defect's site.", "These energies put the crystal 8 meV per atom above its competing phases of other formulas, which is within the functional's error, so it is taken as level with them, which narrows the chemical potentials' range or fixes them."]}, "run_times": {"this_property": ["Our DFT code, r²SCAN single point, 2 runs (8 atoms): 12 s (36 k-points) and 19 s (140 k-points) on 4 vCPUs.", "Our DFT code, r²SCAN single point with band energies, 3 runs (8 atoms): from 8 s (36 k-points, bands at 4 k-points) to 22 s (36 k-points, bands at 78 k-points) on 4 vCPUs, summing to 50 s.", "Our DFT code, HSE06 single point with band energies (8 atoms, 72 k-points, bands at 1 k-point): 98 s on 16 vCPUs (AMD EPYC).", "Our DFT code, r²SCAN DFPT Γ-point phonons, permittivity and Born charges with their ground state (8 atoms, 96 k-points, 350-point k-mesh for the density and further k-points of its own for the field's response): 18 min on 4 vCPUs (Intel Xeon 6975P-C).", "pydefect, finite-size charge corrections, 12 runs: 2 s each on 4 vCPUs (AMD EPYC), summing to 24 s.", "Its runs, timed or not, include those on the perfect crystal, and any on an element, but not those behind its hull of competing phases."]}}